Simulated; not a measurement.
{"material": "amorphous Zr₀.₉Si₀.₁O₁.₂₂N₀.₅₂ on monolayer MoS₂", "family": "amorphous insulators on monolayer channels", "design": {"channel": "MoS2", "host": "Zr", "guest": "Si", "share": 0.1, "nitrogen": 0.3}, "what": "one periodic stack of amorphous Zr₀.₉Si₀.₁O₁.₂₂N₀.₅₂ and monolayer MoS₂, with two interfaces", "formula": "Mo12Zr36H8N22O51S24Si4", "method": "A stack is periodic, with one perfect trigonal prismatic sheet of 12 formula units between the two faces of a film of the insulator. The film was melted and quenched alone by the learned potential PET-MAD, with every mass set to 25 u, and four hydrogens on each face, which extra anions balance (two H₂O in an oxide). Restraints kept it within 21 Å, the anions apart, and each hydrogen on an anion near its face. That potential, with D3's dispersion, laid the sheet on the film and set the stack's height. Then r²SCAN+rVV10 relaxed its atoms for up to about eight steps at Γ, and r²SCAN at one other k-point lined up the sheet and the film's middle by the potentials at their atoms. The insulator's edges are medians over 6 cells of the glass alone, which PET-MAD quenched and r²SCAN relaxed. They are from PBE0 with 1/ε∞ of exact exchange, in one snapshot of PET-MAD's zero-point and 300 K vibrations. The sheet is cut from the 2H crystal, as r²SCAN+rVV10 relaxes that. Its edges are the free sheet's in HSE06, each moved as spin–orbit coupling moves r²SCAN's. The code is our DFT code, but for the crystal, the spin–orbit shifts and the glass's ε∞, which are VASP's.", "check_against_measurements": {"summary": "This method failed its check, against 20 barriers for holes by photoemission on MoS₂ and WS₂ of one or more layers. A change of insulator was 1.31 eV off (root mean square), where 0.5 was allowed and predicting no change gives 1.28. The values were 1.0 eV off, and the worst, one each of TiO₂ and ZnO, 2.5 eV. Three changes of channel on silica were 0.95 eV off, against 0.57. Six conduction edges by internal photoemission were from 0.4 eV too low to 1.4 eV too high. These figures are from before hydrogen was tethered to the anions in the melt. The channel's gap, which the barrier for electrons subtracts, is unchecked, as are the density, the permittivity and the bonds.", "properties": {}}, "caveats": ["The barriers rest on the dipoles of the film's faces, which the potential and the assumed amount of hydrogen set, and the standard errors leave that out. The potential feels no long-range field, and nothing keeps a film unpolarised. So a stack's barriers are for the film's middle, between faces whose own can differ by 2 eV. An insulator that is grown on a sheet may meet it quite differently, and its screening of the sheet's gap isn't included.", "A stack has a gap if r²SCAN gives it over 0.3 eV at its one k-point. The others are averaged in, and the mean is unsound if they are the majority.", "By our own rule, a cell is partly crystallised if its cations' strongest Bragg peak is over half a perfect crystal's. Glassy ones have 0.15 to 0.4 of it, and some lie between.", "The hybrid's gaps of these glasses can miss those of real films by about 2 eV either way. Silica's is 9.9 eV against a measured 8.9 (Afanas'ev and Stesmans, 2000).", "The quick quench leaves defects in some films, such as molecules of water, or silicon with under four anions."], "against_photoemission": "This very pair wasn't compared. In the check's ZrO₂ on monolayer MoS₂, the barrier for holes is 1.51 eV below one group's measured value. In the check's ZrO₂ on multilayer MoS₂, the barrier for holes is 0.23 eV above one group's measured value. Those two groups' measurements conflict by about 1.7 eV, once the calculated change with thickness is allowed for. Nitrogen moves the valence edge, and this design may miss by another amount.", "this_stack": {"electron_barrier_ev": 1.724, "hole_barrier_ev": 0.248, "r2scan_gap_at_one_k_point_ev": 1.703}, "mean_of_all_stacks": {"electron_barrier_ev": 1.735, "hole_barrier_ev": 0.237, "percent_with_a_gap": 100.0}, "partly_crystallised": false, "strongest_bragg_peak_of_the_cations": 0.329, "closest_pair_across_without_hydrogen": {"atoms": "S–O", "angstrom": 3.08}, "hydrogens_on_no_anion": 0, "oxygens_with_two_or_more_hydrogens": 0, "silicons_with_under_four_anions": 0, "quench_ps": 14.7, "structure_from_learned_potential": {"lattice_angstrom": [[11.0, 0.0, 0.0], [-5.5, 9.526, 0.0], [0.0, 0.0, 24.199]], "sites_fractional": [["Mo", 0.1738, 0.6516, 0.06], ["S", 0.841, 0.3195, 0.9935], ["S", 0.8402, 0.3178, 0.1215], ["Mo", 0.3402, 0.9853, 0.0591], ["S", 0.0098, 0.6532, 0.9956], ["S", 0.0059, 0.6509, 0.1243], ["Mo", 0.173, 0.1517, 0.0584], ["S", 0.8412, 0.8182, 0.9942], ["S", 0.8394, 0.8191, 0.1229], ["Mo", 0.3398, 0.4847, 0.0587], ["S", 0.0073, 0.1519, 0.9939], ["S", 0.0067, 0.1522, 0.1225], ["Mo", 0.5063, 0.8179, 0.0585], ["S", 0.1741, 0.4867, 0.9948], ["S", 0.1726, 0.4835, 0.1235], ["Mo", 0.505, 0.317, 0.0581], ["S", 0.1733, 0.9844, 0.9948], ["S", 0.174, 0.9866, 0.1234], ["Mo", 0.6732, 0.6529, 0.0583], ["S", 0.3393, 0.3184, 0.994], ["S", 0.3392, 0.3168, 0.1221], ["Mo", 0.8413, 0.9851, 0.0581], ["S", 0.5062, 0.6514, 0.9943], ["S", 0.5069, 0.6522, 0.1227], ["Mo", 0.6733, 0.152, 0.0577], ["S", 0.3387, 0.8179, 0.9951], ["S", 0.3409, 0.8195, 0.1235], ["Mo", 0.8412, 0.4854, 0.0584], ["S", 0.5051, 0.1508, 0.994], ["S", 0.5079, 0.1528, 0.1227], ["Mo", 0.0068, 0.8181, 0.0595], ["S", 0.673, 0.4854, 0.9946], ["S", 0.6722, 0.4847, 0.1214], ["Mo", 0.0072, 0.3183, 0.0581], ["S", 0.6735, 0.9844, 0.9938], ["S", 0.6751, 0.9862, 0.1217], ["O", 0.3066, 0.7576, 0.5043], ["O", 0.0893, 0.671, 0.4312], ["N", 0.2123, 0.4831, 0.4691], ["O", 0.8868, 0.8994, 0.7708], ["Zr", 0.9459, 0.0832, 0.361], ["Zr", 0.0907, 0.6034, 0.5117], ["Zr", 0.6141, 0.4311, 0.4171], ["O", 0.5528, 0.8398, 0.5284], ["O", 0.6562, 0.3212, 0.7076], ["O", 0.3596, 0.7261, 0.4051], ["O", 0.0073, 0.7013, 0.3259], ["Zr", 0.3451, 0.4165, 0.6107], ["Zr", 0.6271, 0.7444, 0.5914], ["O", 0.145, 0.6484, 0.5937], ["O", 0.0528, 0.8425, 0.6997], ["O", 0.6119, 0.0554, 0.4612], ["Zr", 0.1822, 0.0477, 0.5153], ["Zr", 0.8757, 0.5107, 0.2999], ["Zr", 0.058, 0.8191, 0.3944], ["O", 0.3481, 0.2113, 0.5664], ["O", 0.7204, 0.2978, 0.8044], ["N", 0.2396, 0.4793, 0.6638], ["N", 0.2995, 0.0586, 0.7322], ["O", 0.2381, 0.1046, 0.2825], ["N", 0.7452, 0.5924, 0.7469], ["Zr", 0.2625, 0.101, 0.6508], ["O", 0.0089, 0.6398, 0.7802], ["N", 0.9385, 0.4034, 0.5463], ["O", 0.2359, 0.4239, 0.3612], ["Zr", 0.0301, 0.4316, 0.6321], ["N", 0.2624, 0.9545, 0.3923], ["O", 0.1161, 0.3097, 0.581], ["Si", 0.8709, 0.7421, 0.498], ["O", 0.0801, 0.0114, 0.5885], ["N", 0.5383, 0.5853, 0.652], ["Zr", 0.6451, 0.1678, 0.2838], ["O", 0.7882, 0.6595, 0.4351], ["Zr", 0.7419, 0.958, 0.4873], ["O", 0.5401, 0.0957, 0.3645], ["N", 0.7041, 0.3522, 0.476], ["Zr", 0.4096, 0.6625, 0.7008], ["O", 0.1557, 0.2205, 0.7996], ["O", 0.878, 0.8706, 0.3652], ["O", 0.5771, 0.9919, 0.2454], ["O", 0.5824, 0.0484, 0.7215], ["O", 0.2842, 0.7335, 0.7267], ["N", 0.8829, 0.1252, 0.4337], ["Zr", 0.2303, 0.2954, 0.2977], ["O", 0.1506, 0.1542, 0.3732], ["O", 0.429, 0.2416, 0.4452], ["Zr", 0.1555, 0.5398, 0.3932], ["N", 0.7687, 0.9289, 0.6452], ["Zr", 0.0968, 0.0422, 0.7634], ["N", 0.9145, 0.5271, 0.6622], ["Zr", 0.0097, 0.7256, 0.63], ["N", 0.9085, 0.6257, 0.5308], ["Si", 0.9379, 0.2949, 0.2894], ["O", 0.8062, 0.6956, 0.6325], ["O", 0.4326, 0.5711, 0.5528], ["O", 0.8869, 0.6029, 0.8822], ["Zr", 0.3804, 0.1398, 0.3501], ["Zr", 0.2067, 0.8397, 0.7607], ["Zr", 0.9662, 0.1015, 0.6202], ["N", 0.0244, 0.878, 0.4748], ["O", 0.8153, 0.1785, 0.3368], ["O", 0.5924, 0.7369, 0.7478], ["Zr", 0.5149, 0.165, 0.7597], ["Zr", 0.6629, 0.0522, 0.6504], ["Zr", 0.016, 0.2834, 0.4987], ["O", 0.8775, 0.0976, 0.5422], ["N", 0.0216, 0.2051, 0.2825], ["O", 0.7527, 0.5513, 0.245], ["Si", 0.8012, 0.4419, 0.5355], ["O", 0.0052, 0.3852, 0.7319], ["Zr", 0.5634, 0.5515, 0.7897], ["Zr", 0.5236, 0.2089, 0.5333], ["O", 0.0292, 0.4516, 0.3203], ["Zr", 0.3807, 0.8755, 0.5775], ["Zr", 0.8662, 0.4564, 0.7442], ["N", 0.4252, 0.346, 0.3534], ["O", 0.6447, 0.8013, 0.4214], ["N", 0.8308, 0.325, 0.2499], ["N", 0.3911, 0.4383, 0.2469], ["O", 0.239, 0.9125, 0.6152], ["N", 0.6635, 0.3921, 0.5796], ["O", 0.4707, 0.3257, 0.7998], ["O", 0.5105, 0.2373, 0.2736], ["Zr", 0.4297, 0.6546, 0.4771], ["N", 0.7242, 0.3896, 0.3558], ["O", 0.3543, 0.5088, 0.7665], ["Zr", 0.4004, 0.9206, 0.4351], ["O", 0.4837, 0.513, 0.4469], ["Zr", 0.7547, 0.2329, 0.415], ["O", 0.6515, 0.6127, 0.3469], ["O", 0.9629, 0.3897, 0.4328], ["Zr", 0.1675, 0.3521, 0.7377], ["O", 0.4843, 0.8168, 0.635], ["Si", 0.7311, 0.7389, 0.3899], ["Zr", 0.2964, 0.3396, 0.4262], ["Zr", 0.6559, 0.4702, 0.656], ["O", 0.0965, 0.8934, 0.8179], ["O", 0.3471, 0.0022, 0.506], ["N", 0.117, 0.1592, 0.6868], ["O", 0.8706, 0.2181, 0.6443], ["O", 0.4009, 0.9688, 0.81], ["O", 0.1594, 0.205, 0.4839], ["Zr", 0.8894, 0.7182, 0.8184], ["Zr", 0.5553, 0.4458, 0.2877], ["O", 0.4211, 0.3117, 0.6605], ["N", 0.5474, 0.0764, 0.5883], ["Zr", 0.7717, 0.785, 0.7064], ["O", 0.6851, 0.656, 0.8484], ["N", 0.7613, 0.7894, 0.525], ["H", 0.2761, 0.1003, 0.247], ["H", 0.3861, 0.475, 0.209], ["H", 0.568, 0.9375, 0.2131], ["H", 0.7532, 0.5395, 0.2051], ["H", 0.3696, 0.2841, 0.805], ["H", 0.738, 0.3059, 0.8436], ["H", 0.8113, 0.5773, 0.908], ["H", 0.4553, 0.9256, 0.8201]]}, "structure_after_r2scan": {"lattice_angstrom": [[11.0, 0.0, 0.0], [-5.5, 9.526, 0.0], [0.0, 0.0, 24.199]], "sites_fractional": [["Mo", 0.199, 0.6133, 0.0539], ["S", 0.8659, 0.28, 0.9885], ["S", 0.866, 0.2795, 0.1177], ["Mo", 0.3656, 0.9465, 0.0534], ["S", 0.0336, 0.6133, 0.989], ["S", 0.032, 0.6129, 0.1184], ["Mo", 0.1986, 0.1128, 0.0533], ["S", 0.8664, 0.7808, 0.9888], ["S", 0.8656, 0.7798, 0.1179], ["Mo", 0.3658, 0.4463, 0.0536], ["S", 0.0321, 0.1128, 0.9887], ["S", 0.0323, 0.1132, 0.118], ["Mo", 0.5322, 0.7799, 0.0533], ["S", 0.1993, 0.4469, 0.9891], ["S", 0.1984, 0.4458, 0.1181], ["Mo", 0.5311, 0.2789, 0.0533], ["S", 0.1987, 0.946, 0.9887], ["S", 0.1989, 0.9464, 0.118], ["Mo", 0.6992, 0.6139, 0.0531], ["S", 0.3651, 0.2796, 0.9887], ["S", 0.365, 0.2788, 0.1181], ["Mo", 0.8658, 0.9466, 0.0535], ["S", 0.5318, 0.6131, 0.9887], ["S", 0.5331, 0.6139, 0.1178], ["Mo", 0.699, 0.1137, 0.0533], ["S", 0.3651, 0.7795, 0.989], ["S", 0.3661, 0.7804, 0.1182], ["Mo", 0.8667, 0.4465, 0.0533], ["S", 0.5318, 0.1129, 0.9887], ["S", 0.5321, 0.1134, 0.1179], ["Mo", 0.0322, 0.7794, 0.0534], ["S", 0.6985, 0.4455, 0.9893], ["S", 0.699, 0.4463, 0.1172], ["Mo", 0.0321, 0.2794, 0.0532], ["S", 0.699, 0.9466, 0.9888], ["S", 0.6988, 0.947, 0.1179], ["O", 0.2998, 0.7697, 0.5061], ["O", 0.0841, 0.6854, 0.4335], ["N", 0.2047, 0.4945, 0.4698], ["O", 0.8794, 0.9093, 0.773], ["Zr", 0.9361, 0.0952, 0.3632], ["Zr", 0.0855, 0.6192, 0.5142], ["Zr", 0.6061, 0.4454, 0.4191], ["O", 0.5447, 0.852, 0.531], ["O", 0.6507, 0.3308, 0.7088], ["O", 0.3522, 0.7385, 0.4065], ["O", 0.9949, 0.7083, 0.3291], ["Zr", 0.3377, 0.4287, 0.6124], ["Zr", 0.6199, 0.7556, 0.5935], ["O", 0.1397, 0.6601, 0.5962], ["O", 0.0406, 0.8548, 0.7014], ["O", 0.6034, 0.0684, 0.4634], ["Zr", 0.1774, 0.0611, 0.5156], ["Zr", 0.8625, 0.52, 0.3024], ["Zr", 0.0492, 0.8311, 0.3964], ["O", 0.3423, 0.223, 0.5669], ["O", 0.7137, 0.3104, 0.8065], ["N", 0.2329, 0.4925, 0.6658], ["N", 0.293, 0.0699, 0.7329], ["O", 0.2299, 0.1171, 0.2847], ["N", 0.739, 0.6032, 0.7492], ["Zr", 0.2581, 0.1136, 0.6515], ["O", 0.0047, 0.6539, 0.7806], ["N", 0.9331, 0.4177, 0.5469], ["O", 0.2257, 0.4374, 0.3613], ["Zr", 0.024, 0.444, 0.6338], ["N", 0.2531, 0.9674, 0.3939], ["O", 0.1095, 0.3233, 0.5828], ["Si", 0.8634, 0.7553, 0.5001], ["O", 0.0748, 0.0257, 0.589], ["N", 0.5307, 0.5969, 0.654], ["Zr", 0.6317, 0.1756, 0.2853], ["O", 0.78, 0.6714, 0.4371], ["Zr", 0.7331, 0.9716, 0.4896], ["O", 0.5275, 0.1028, 0.3657], ["N", 0.6957, 0.366, 0.4776], ["Zr", 0.4037, 0.6742, 0.7035], ["O", 0.1436, 0.2296, 0.8013], ["O", 0.8718, 0.8826, 0.3669], ["O", 0.5662, 0.0002, 0.2454], ["O", 0.5783, 0.0602, 0.7251], ["O", 0.2809, 0.7473, 0.7298], ["N", 0.8737, 0.1364, 0.4355], ["Zr", 0.2185, 0.3069, 0.298], ["O", 0.1419, 0.1696, 0.3744], ["O", 0.4184, 0.2524, 0.444], ["Zr", 0.1445, 0.5511, 0.3944], ["N", 0.762, 0.9409, 0.6474], ["Zr", 0.0884, 0.0532, 0.7645], ["N", 0.9078, 0.539, 0.664], ["Zr", 0.0015, 0.7378, 0.6317], ["N", 0.9025, 0.6402, 0.5334], ["Si", 0.925, 0.3041, 0.2904], ["O", 0.7966, 0.7067, 0.6343], ["O", 0.4239, 0.5827, 0.5543], ["O", 0.8801, 0.6029, 0.881], ["Zr", 0.3717, 0.1543, 0.3533], ["Zr", 0.2027, 0.854, 0.763], ["Zr", 0.9597, 0.1121, 0.6213], ["N", 0.0162, 0.891, 0.4763], ["O", 0.8034, 0.1886, 0.3381], ["O", 0.5875, 0.7475, 0.7505], ["Zr", 0.5097, 0.1776, 0.762], ["Zr", 0.6575, 0.0663, 0.6534], ["Zr", 0.0097, 0.2967, 0.5005], ["O", 0.8693, 0.1118, 0.544], ["N", 0.0108, 0.2162, 0.2836], ["O", 0.7414, 0.5568, 0.244], ["Si", 0.7955, 0.4558, 0.537], ["O", 0.9987, 0.3972, 0.7336], ["Zr", 0.5591, 0.565, 0.7929], ["Zr", 0.5178, 0.2191, 0.5357], ["O", 0.0157, 0.4609, 0.3214], ["Zr", 0.3727, 0.885, 0.5801], ["Zr", 0.8603, 0.4687, 0.7462], ["N", 0.4164, 0.3624, 0.3537], ["O", 0.6386, 0.8145, 0.4228], ["N", 0.8162, 0.3333, 0.251], ["N", 0.38, 0.4459, 0.2458], ["O", 0.2282, 0.9215, 0.6169], ["N", 0.6585, 0.4024, 0.5817], ["O", 0.4651, 0.3382, 0.8015], ["O", 0.5007, 0.2489, 0.2749], ["Zr", 0.4233, 0.6681, 0.4787], ["N", 0.7116, 0.3965, 0.358], ["O", 0.3492, 0.5185, 0.7684], ["Zr", 0.3911, 0.9318, 0.4358], ["O", 0.4763, 0.5267, 0.4475], ["Zr", 0.7457, 0.2455, 0.4169], ["O", 0.6478, 0.6247, 0.3477], ["O", 0.9533, 0.3994, 0.4332], ["Zr", 0.1613, 0.3641, 0.7399], ["O", 0.4775, 0.828, 0.6373], ["Si", 0.7244, 0.7512, 0.3914], ["Zr", 0.2873, 0.3553, 0.4269], ["Zr", 0.6475, 0.4786, 0.6576], ["O", 0.0914, 0.9068, 0.8198], ["O", 0.3418, 0.0142, 0.5082], ["N", 0.1131, 0.173, 0.688], ["O", 0.8641, 0.2297, 0.6461], ["O", 0.3947, 0.9816, 0.8124], ["O", 0.153, 0.2185, 0.4847], ["Zr", 0.8858, 0.7303, 0.8196], ["Zr", 0.5434, 0.4578, 0.2879], ["O", 0.4171, 0.3245, 0.6614], ["N", 0.5366, 0.0874, 0.5922], ["Zr", 0.7662, 0.7968, 0.7081], ["O", 0.6845, 0.6692, 0.8513], ["N", 0.7535, 0.8029, 0.5265], ["H", 0.2773, 0.1197, 0.2507], ["H", 0.3697, 0.4846, 0.2091], ["H", 0.576, 0.9471, 0.2162], ["H", 0.7397, 0.521, 0.2071], ["H", 0.3644, 0.2986, 0.8065], ["H", 0.7336, 0.3257, 0.8455], ["H", 0.7951, 0.5712, 0.9022], ["H", 0.4512, 0.9384, 0.8186]]}, "definitions": "The barrier for holes is the channel's valence edge less the insulator's, and that for electrons is the insulator's conduction edge less the channel's. By our own rule, the glass's valence edge passes over one filled level for every 20 anions, which in oxides usually puts it 0.2 to 0.7 eV under the highest, and with nitrogen can put it further. Its conduction edge passes over up to as many empty levels that are spread over fewer than ten atoms.", "run_times": ["r²SCAN and HSE06 on the channel in our DFT code, 2 runs (3 to 12 atoms): 8 to 30 s each on 16 vCPUs (AMD EPYC, Intel Xeon).", "melt, quench and vibrations of the glass with PET-MAD, 6 runs (104 atoms): 946 to 2,155 s each on 4 vCPUs (AMD EPYC, Intel Xeon).", "r²SCAN relaxation of the glass in our DFT code, 6 runs (104 atoms): 159 to 1,494 s each on 16 vCPUs (AMD EPYC, Intel Xeon).", "levels of the glass in our DFT code, once with HSE06 and twice with dielectric-dependent PBE0, 6 runs (104 atoms): 212 to 431 s each on 16 vCPUs (AMD EPYC).", "melt and quench of the film with PET-MAD, 16 runs (121 atoms): 1,319 to 2,194 s each on 4 vCPUs (AMD EPYC, Intel Xeon).", "relaxation of the sheet on the film with PET-MAD and D3, 16 runs (157 atoms): 412 to 979 s each on 4 vCPUs (AMD EPYC).", "r²SCAN+rVV10 relaxation of the stack in our DFT code, 16 runs (157 atoms): 68 to 267 s each on 16 vCPUs (AMD EPYC, Intel Xeon)."]}